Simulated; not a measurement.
{"material": "amorphous Ti₀.₇Hf₀.₃O₁.₇₁N₀.₁₉ on 4H-SiC", "family": "amorphous insulators on GaN and silicon carbide", "design": {"channel": "4H-SiC", "host": "Ti", "guest": "Hf", "share": 0.3, "nitrogen": 0.1}, "what": "one periodic stack of amorphous Ti₀.₇Hf₀.₃O₁.₇₁N₀.₁₉ and 4H-SiC(0001), with two interfaces", "formula": "Hf10Ti23C120H24N8O66Si120", "method": "Quenched from the melt with the learned potential PET-MAD, and partly relaxed in r²SCAN with the channel's inner planes held. The barriers use this stack's line-up, HSE06 edges for the channel, and dielectric-dependent PBE0 edges for the vibrating glass. The channel is two mirrored halves, whose backs are capped with hydrogen and face each other across a gap.", "check_against_measurements": {"summary": "Barriers for holes were compared with 18 photoemission values from three groups, mostly of simple oxides on GaN. A change of insulator within one group's values was 0.63 eV off, against 1.03 eV for predicting no change, but among the metal oxides alone it was hardly better than predicting no change. Barriers for electrons failed the same check (1.6 eV off, no better than no change), and oxynitrides, the interface's own dipole and the other properties are unchecked.", "properties": {"barrier for holes": {"bar": "missed, with an error in a change of 0.63 eV, where 0.5 was allowed and predicting no change gives 1.03", "least_change_taken_as_resolved": "0.65 eV"}}, "failed": {"barrier for electrons": "an error in a change of 1.63 eV, against a bar of 0.50 and 1.60 for predicting no change"}}, "known_limit": "Against 12 measured cases on GaN and SiC, ten of this method's conduction edges were within about 0.8 eV, as often high as low. MgO's was about 3 eV too low, and that of an oxide of Al and Ti 1.5 eV too high. So a change in the barrier for electrons between insulators was no better than predicting none.", "caveats": ["By our own rule, a cell is partly crystallised if its cations' strongest Bragg peak is over half a perfect crystal's. Glassy ones have 0.15 to 0.4 of it, and some lie between.", "The hybrid's gaps of these glasses can miss those of real films by about 2 eV either way. Silica's is 9.9 eV against a measured 8.9 (Afanas'ev and Stesmans, 2000), and MgO's barriers on GaN are 2.3 eV for holes and 0.1 for electrons, against a measured 1.2 and 2.8 (Supardan and colleagues, 2019)."], "quench_ps": 13.8, "partly_crystallised": false, "strongest_bragg_peak_of_the_cations": 0.27, "barriers_ev": {"electrons": -0.514, "holes": 1.624}, "r2scan_gap_at_one_k_point_ev": 1.635, "largest_force_left_ev_angstrom": 0.109, "structure_from_learned_potential": {"lattice_angstrom": [[9.228, 5.328, 0.0], [-9.228, 5.328, 0.0], [0.0, 0.0, 43.049]], "sites_fractional": [["Si", 0.0018, 0.5015, 0.6363], ["Si", 0.1674, 0.8394, 0.6383], ["Si", 0.0003, 0.0005, 0.6361], ["Si", 0.168, 0.338, 0.6373], ["Si", 0.3351, 0.6685, 0.6365], ["Si", 0.3349, 0.169, 0.6361], ["Si", 0.4979, 0.5006, 0.637], ["Si", 0.666, 0.8379, 0.6368], ["Si", 0.4985, 0.0007, 0.637], ["Si", 0.6691, 0.3388, 0.6374], ["Si", 0.8384, 0.6703, 0.6371], ["Si", 0.8377, 0.1715, 0.6367], ["C", 0.1684, 0.6715, 0.6233], ["C", 0.3336, 0.0013, 0.6218], ["C", 0.167, 0.1694, 0.6227], ["C", 0.3338, 0.5024, 0.6215], ["C", 0.5, 0.8356, 0.6217], ["C", 0.5019, 0.3366, 0.6221], ["C", 0.6682, 0.6693, 0.6238], ["C", 0.834, 0.0027, 0.6219], ["C", 0.6677, 0.1691, 0.6235], ["C", 0.8355, 0.5031, 0.6221], ["C", 0.0021, 0.8359, 0.6216], ["C", 0.0015, 0.3355, 0.6213], ["Si", 0.167, 0.6678, 0.5787], ["Si", 0.333, 0.9996, 0.5782], ["Si", 0.1666, 0.1673, 0.5785], ["Si", 0.3332, 0.5003, 0.5781], ["Si", 0.4998, 0.8336, 0.5781], ["Si", 0.5004, 0.334, 0.5783], ["Si", 0.6669, 0.667, 0.5789], ["Si", 0.8334, 0.0005, 0.5782], ["Si", 0.6667, 0.1671, 0.5788], ["Si", 0.8336, 0.5005, 0.5783], ["Si", 0.0006, 0.8336, 0.5781], ["Si", 0.0002, 0.3335, 0.578], ["C", 0.1667, 0.5, 0.5636], ["C", 0.3333, 0.8333, 0.5636], ["C", 0.1667, 1.0, 0.5636], ["C", 0.3333, 0.3333, 0.5636], ["C", 0.5, 0.6667, 0.5636], ["C", 0.5, 0.1667, 0.5636], ["C", 0.6667, 0.5, 0.5636], ["C", 0.8333, 0.8333, 0.5636], ["C", 0.6667, 1.0, 0.5636], ["C", 0.8333, 0.3333, 0.5636], ["C", 0.0, 0.6667, 0.5636], ["C", 0.0, 0.1667, 0.5636], ["Si", 0.1667, 0.5, 0.5196], ["Si", 0.3333, 0.8333, 0.5196], ["Si", 0.1667, 1.0, 0.5196], ["Si", 0.3333, 0.3333, 0.5196], ["Si", 0.5, 0.6667, 0.5196], ["Si", 0.5, 0.1667, 0.5196], ["Si", 0.6667, 0.5, 0.5196], ["Si", 0.8333, 0.8333, 0.5196], ["Si", 0.6667, 1.0, 0.5196], ["Si", 0.8333, 0.3333, 0.5196], ["Si", 0.0, 0.6667, 0.5196], ["Si", 0.0, 0.1667, 0.5196], ["C", 0.1667, 0.6667, 0.505], ["C", 0.3333, 0.0, 0.505], ["C", 0.1667, 0.1667, 0.505], ["C", 0.3333, 0.5, 0.505], ["C", 0.5, 0.8333, 0.505], ["C", 0.5, 0.3333, 0.505], ["C", 0.6667, 0.6667, 0.505], ["C", 0.8333, 0.0, 0.505], ["C", 0.6667, 0.1667, 0.505], ["C", 0.8333, 0.5, 0.505], ["C", 0.0, 0.8333, 0.505], ["C", 0.0, 0.3333, 0.505], ["Si", 0.1667, 0.6667, 0.4611], ["Si", 0.3333, 0.0, 0.4611], ["Si", 0.1667, 0.1667, 0.4611], ["Si", 0.3333, 0.5, 0.4611], ["Si", 0.5, 0.8333, 0.4611], ["Si", 0.5, 0.3333, 0.4611], ["Si", 0.6667, 0.6667, 0.4611], ["Si", 0.8333, 0.0, 0.4611], ["Si", 0.6667, 0.1667, 0.4611], ["Si", 0.8333, 0.5, 0.4611], ["Si", 0.0, 0.8333, 0.4611], ["Si", 0.0, 0.3333, 0.4611], ["C", 1.0, 0.5, 0.4466], ["C", 0.1667, 0.8333, 0.4466], ["C", 0.0, 0.0, 0.4466], ["C", 0.1667, 0.3333, 0.4466], ["C", 0.3333, 0.6667, 0.4466], ["C", 0.3333, 0.1667, 0.4466], ["C", 0.5, 0.5, 0.4466], ["C", 0.6667, 0.8333, 0.4466], ["C", 0.5, 1.0, 0.4466], ["C", 0.6667, 0.3333, 0.4466], ["C", 0.8333, 0.6667, 0.4466], ["C", 0.8333, 0.1667, 0.4466], ["Si", 1.0, 0.5, 0.4026], ["Si", 0.1667, 0.8333, 0.4026], ["Si", 0.0, 0.0, 0.4026], ["Si", 0.1667, 0.3333, 0.4026], ["Si", 0.3333, 0.6667, 0.4026], ["Si", 0.3333, 0.1667, 0.4026], ["Si", 0.5, 0.5, 0.4026], ["Si", 0.6667, 0.8333, 0.4026], ["Si", 0.5, 1.0, 0.4026], ["Si", 0.6667, 0.3333, 0.4026], ["Si", 0.8333, 0.6667, 0.4026], ["Si", 0.8333, 0.1667, 0.4026], ["C", 0.1667, 0.6667, 0.388], ["C", 0.3333, 0.0, 0.388], ["C", 0.1667, 0.1667, 0.388], ["C", 0.3333, 0.5, 0.388], ["C", 0.5, 0.8333, 0.388], ["C", 0.5, 0.3333, 0.388], ["C", 0.6667, 0.6667, 0.388], ["C", 0.8333, 0.0, 0.388], ["C", 0.6667, 0.1667, 0.388], ["C", 0.8333, 0.5, 0.388], ["C", 0.0, 0.8333, 0.388], ["C", 0.0, 0.3333, 0.388], ["H", 0.1667, 0.6667, 0.3631], ["H", 0.3333, 0.0, 0.3631], ["H", 0.1667, 0.1667, 0.3631], ["H", 0.3333, 0.5, 0.3631], ["H", 0.5, 0.8333, 0.3631], ["H", 0.5, 0.3333, 0.3631], ["H", 0.6667, 0.6667, 0.3631], ["H", 0.8333, 0.0, 0.3631], ["H", 0.6667, 0.1667, 0.3631], ["H", 0.8333, 0.5, 0.3631], ["H", 0.0, 0.8333, 0.3631], ["H", 0.0, 0.3333, 0.3631], ["Si", 0.9998, 0.5005, 0.0018], ["Si", 0.168, 0.8337, 0.0014], ["Si", 0.997, 0.0012, 0.0002], ["Si", 0.1646, 0.3346, 0.9992], ["Si", 0.3326, 0.6659, 0.0], ["Si", 0.327, 0.1633, 0.9976], ["Si", 0.5022, 0.4995, 0.9996], ["Si", 0.6619, 0.8314, 0.9991], ["Si", 0.4985, 0.0015, 0.0002], ["Si", 0.6673, 0.3384, 0.9976], ["Si", 0.8347, 0.6683, 0.0004], ["Si", 0.8317, 0.1662, 0.9982], ["C", 0.1675, 0.666, 0.0155], ["C", 0.3328, 0.0024, 0.015], ["C", 0.1652, 0.1686, 0.0139], ["C", 0.3342, 0.4996, 0.014], ["C", 0.497, 0.8337, 0.0145], ["C", 0.4971, 0.3305, 0.0129], ["C", 0.6672, 0.6667, 0.0144], ["C", 0.8293, 0.9992, 0.0138], ["C", 0.6672, 0.1701, 0.0129], ["C", 0.8329, 0.5007, 0.0148], ["C", 0.0001, 0.8352, 0.0147], ["C", 0.9981, 0.3322, 0.0143], ["Si", 0.1673, 0.6667, 0.059], ["Si", 0.3334, 0.001, 0.0585], ["Si", 0.1669, 0.1673, 0.058], ["Si", 0.3336, 0.4998, 0.0582], ["Si", 0.4993, 0.8333, 0.0583], ["Si", 0.4993, 0.3324, 0.0576], ["Si", 0.6668, 0.6667, 0.0583], ["Si", 0.8323, 0.9999, 0.058], ["Si", 0.667, 0.1677, 0.0576], ["Si", 0.8328, 0.4998, 0.0585], ["Si", 0.9998, 0.8338, 0.0585], ["Si", 0.9995, 0.3326, 0.0583], ["C", 0.1667, 0.5, 0.073], ["C", 0.3333, 0.8333, 0.073], ["C", 0.1667, 1.0, 0.073], ["C", 0.3333, 0.3333, 0.073], ["C", 0.5, 0.6667, 0.073], ["C", 0.5, 0.1667, 0.073], ["C", 0.6667, 0.5, 0.073], ["C", 0.8333, 0.8333, 0.073], ["C", 0.6667, 1.0, 0.073], ["C", 0.8333, 0.3333, 0.073], ["C", 0.0, 0.6667, 0.073], ["C", 0.0, 0.1667, 0.073], ["Si", 0.1667, 0.5, 0.117], ["Si", 0.3333, 0.8333, 0.117], ["Si", 0.1667, 1.0, 0.117], ["Si", 0.3333, 0.3333, 0.117], ["Si", 0.5, 0.6667, 0.117], ["Si", 0.5, 0.1667, 0.117], ["Si", 0.6667, 0.5, 0.117], ["Si", 0.8333, 0.8333, 0.117], ["Si", 0.6667, 1.0, 0.117], ["Si", 0.8333, 0.3333, 0.117], ["Si", 0.0, 0.6667, 0.117], ["Si", 0.0, 0.1667, 0.117], ["C", 0.1667, 0.6667, 0.1316], ["C", 0.3333, 0.0, 0.1316], ["C", 0.1667, 0.1667, 0.1316], ["C", 0.3333, 0.5, 0.1316], ["C", 0.5, 0.8333, 0.1316], ["C", 0.5, 0.3333, 0.1316], ["C", 0.6667, 0.6667, 0.1316], ["C", 0.8333, 0.0, 0.1316], ["C", 0.6667, 0.1667, 0.1316], ["C", 0.8333, 0.5, 0.1316], ["C", 0.0, 0.8333, 0.1316], ["C", 0.0, 0.3333, 0.1316], ["Si", 0.1667, 0.6667, 0.1755], ["Si", 0.3333, 0.0, 0.1755], ["Si", 0.1667, 0.1667, 0.1755], ["Si", 0.3333, 0.5, 0.1755], ["Si", 0.5, 0.8333, 0.1755], ["Si", 0.5, 0.3333, 0.1755], ["Si", 0.6667, 0.6667, 0.1755], ["Si", 0.8333, 0.0, 0.1755], ["Si", 0.6667, 0.1667, 0.1755], ["Si", 0.8333, 0.5, 0.1755], ["Si", 0.0, 0.8333, 0.1755], ["Si", 0.0, 0.3333, 0.1755], ["C", 1.0, 0.5, 0.19], ["C", 0.1667, 0.8333, 0.19], ["C", 0.0, 0.0, 0.19], ["C", 0.1667, 0.3333, 0.19], ["C", 0.3333, 0.6667, 0.19], ["C", 0.3333, 0.1667, 0.19], ["C", 0.5, 0.5, 0.19], ["C", 0.6667, 0.8333, 0.19], ["C", 0.5, 1.0, 0.19], ["C", 0.6667, 0.3333, 0.19], ["C", 0.8333, 0.6667, 0.19], ["C", 0.8333, 0.1667, 0.19], ["Si", 1.0, 0.5, 0.234], ["Si", 0.1667, 0.8333, 0.234], ["Si", 0.0, 0.0, 0.234], ["Si", 0.1667, 0.3333, 0.234], ["Si", 0.3333, 0.6667, 0.234], ["Si", 0.3333, 0.1667, 0.234], ["Si", 0.5, 0.5, 0.234], ["Si", 0.6667, 0.8333, 0.234], ["Si", 0.5, 1.0, 0.234], ["Si", 0.6667, 0.3333, 0.234], ["Si", 0.8333, 0.6667, 0.234], ["Si", 0.8333, 0.1667, 0.234], ["C", 0.1667, 0.6667, 0.2486], ["C", 0.3333, 0.0, 0.2486], ["C", 0.1667, 0.1667, 0.2486], ["C", 0.3333, 0.5, 0.2486], ["C", 0.5, 0.8333, 0.2486], ["C", 0.5, 0.3333, 0.2486], ["C", 0.6667, 0.6667, 0.2486], ["C", 0.8333, 0.0, 0.2486], ["C", 0.6667, 0.1667, 0.2486], ["C", 0.8333, 0.5, 0.2486], ["C", 0.0, 0.8333, 0.2486], ["C", 0.0, 0.3333, 0.2486], ["H", 0.1667, 0.6667, 0.2735], ["H", 0.3333, 0.0, 0.2735], ["H", 0.1667, 0.1667, 0.2735], ["H", 0.3333, 0.5, 0.2735], ["H", 0.5, 0.8333, 0.2735], ["H", 0.5, 0.3333, 0.2735], ["H", 0.6667, 0.6667, 0.2735], ["H", 0.8333, 0.0, 0.2735], ["H", 0.6667, 0.1667, 0.2735], ["H", 0.8333, 0.5, 0.2735], ["H", 0.0, 0.8333, 0.2735], ["H", 0.0, 0.3333, 0.2735], ["O", 0.1814, 0.8913, 0.802], ["Ti", 0.9924, 0.5351, 0.8786], ["Ti", 0.977, 0.228, 0.8018], ["O", 0.674, 0.3665, 0.9599], ["Ti", 0.4608, 0.509, 0.8256], ["O", 0.6624, 0.8584, 0.6747], ["O", 0.7243, 0.4051, 0.7691], ["O", 0.0511, 0.0794, 0.7918], ["N", 0.3194, 0.3449, 0.7364], ["Ti", 0.6811, 0.4927, 0.928], ["N", 0.3596, 0.8542, 0.835], ["O", 0.0126, 0.5138, 0.9632], ["O", 0.863, 0.3683, 0.7261], ["O", 0.0786, 0.7173, 0.8559], ["Ti", 0.509, 0.6558, 0.939], ["Ti", 0.1702, 0.4973, 0.9349], ["O", 0.1603, 0.2182, 0.8992], ["Ti", 0.3372, 0.4693, 0.7024], ["O", 0.6427, 0.654, 0.9094], ["O", 0.4745, 0.5369, 0.7799], ["N", 0.1697, 0.356, 0.677], ["Hf", 0.7485, 0.3885, 0.8161], ["O", 0.1701, 0.0207, 0.7298], ["Ti", 0.6268, 0.9988, 0.7683], ["O", 0.5796, 0.4329, 0.816], ["O", 0.8568, 0.1766, 0.6753], ["O", 0.8358, 0.1698, 0.9601], ["O", 0.0427, 0.2221, 0.8408], ["O", 0.1509, 0.486, 0.7311], ["Hf", 0.659, 0.7137, 0.7509], ["O", 0.857, 0.0039, 0.9035], ["Ti", 0.172, 0.3616, 0.8758], ["O", 0.9847, 0.9832, 0.6741], ["O", 0.6402, 0.5306, 0.7329], ["O", 0.5645, 0.8246, 0.7864], ["O", 0.7098, 0.1637, 0.8991], ["Hf", 0.2139, 0.9249, 0.8712], ["O", 0.2996, 0.5112, 0.9058], ["O", 0.3249, 0.6426, 0.961], ["O", 0.128, 0.513, 0.8529], ["O", 0.3416, 0.1133, 0.8463], ["Ti", 0.1896, 0.671, 0.8231], ["Hf", 0.355, 0.0489, 0.7076], ["N", 0.302, 0.1399, 0.957], ["Ti", 0.3355, 0.9873, 0.9402], ["O", 0.4796, 0.4933, 0.6749], ["Ti", 0.8536, 0.1622, 0.9178], ["Ti", 0.1348, 0.0922, 0.9326], ["O", 0.9254, 0.3677, 0.7984], ["O", 0.7938, 0.7676, 0.7853], ["O", 0.9891, 0.6831, 0.7329], ["O", 0.5784, 0.3601, 0.8994], ["Ti", 0.0156, 0.6739, 0.9419], ["O", 0.4828, 0.9871, 0.6752], ["Ti", 0.2862, 0.5288, 0.7678], ["Hf", 0.9694, 0.523, 0.7608], ["N", 0.3959, 0.0081, 0.8987], ["Ti", 0.3704, 0.0242, 0.8089], ["O", 0.862, 0.6792, 0.675], ["Hf", 0.4999, 0.3583, 0.7656], ["Hf", 0.847, 0.0087, 0.7025], ["O", 0.0773, 0.9861, 0.8469], ["Ti", 0.5088, 0.8055, 0.8291], ["Ti", 0.9907, 0.803, 0.7041], ["O", 0.5441, 0.6613, 0.8512], ["O", 0.0119, 0.3575, 0.9036], ["O", 0.4935, 0.0501, 0.7774], ["O", 0.162, 0.8552, 0.6768], ["N", 0.5183, 0.2305, 0.7289], ["O", 0.6019, 0.1886, 0.8309], ["O", 0.3731, 0.8757, 0.726], ["N", 0.1729, 0.8248, 0.962], ["O", 0.8462, 0.6627, 0.9622], ["Ti", 0.1858, 0.1548, 0.8265], ["O", 0.1579, 0.3446, 0.9608], ["O", 0.4888, 0.0025, 0.9624], ["O", 0.8651, 0.5695, 0.9094], ["O", 0.3395, 0.1622, 0.6732], ["O", 0.4442, 0.6531, 0.7297], ["O", 0.1601, 0.3462, 0.7827], ["O", 0.5136, 0.5049, 0.9609], ["O", 0.1783, 0.6262, 0.7792], ["Ti", 0.1571, 0.168, 0.7509], ["N", 0.6285, 0.8049, 0.9605], ["O", 0.1311, 0.6382, 0.9129], ["O", 0.3409, 0.6069, 0.8143], ["O", 0.9407, 0.6135, 0.8028], ["O", 0.0015, 0.1685, 0.7294], ["O", 0.0041, 0.4901, 0.6739], ["O", 0.6581, 0.9334, 0.7299], ["O", 0.9969, 0.0121, 0.9623], ["O", 0.8369, 0.7536, 0.8508], ["O", 0.7972, 0.0951, 0.7859], ["Hf", 0.5602, 0.1866, 0.8774], ["O", 0.3493, 0.6723, 0.6749], ["Ti", 0.0201, 0.3662, 0.7011], ["Ti", 0.6905, 0.3833, 0.7171], ["Ti", 0.4702, 0.8206, 0.703], ["O", 0.8437, 0.8358, 0.7236], ["O", 0.3276, 0.19, 0.7899], ["O", 0.3095, 0.3562, 0.8458], ["O", 0.6615, 0.9259, 0.8521], ["Hf", 0.7394, 0.8193, 0.8777], ["Hf", 0.9556, 0.8078, 0.813], ["O", 0.1196, 0.9331, 0.9117], ["O", 0.6784, 0.354, 0.6749], ["O", 0.8248, 0.4184, 0.8594]]}, "structure_after_r2scan": {"lattice_angstrom": [[9.228, 5.328, 0.0], [-9.228, 5.328, 0.0], [0.0, 0.0, 43.049]], "sites_fractional": [["Si", 0.0001, 0.4985, 0.6363], ["Si", 0.1658, 0.8361, 0.638], ["Si", 0.9988, 0.9969, 0.6362], ["Si", 0.1673, 0.3353, 0.6374], ["Si", 0.3342, 0.6657, 0.6364], ["Si", 0.334, 0.1661, 0.6363], ["Si", 0.4973, 0.4977, 0.6369], ["Si", 0.6644, 0.8351, 0.6366], ["Si", 0.4971, 0.9973, 0.6369], ["Si", 0.6674, 0.3353, 0.6371], ["Si", 0.8369, 0.6669, 0.6368], ["Si", 0.8367, 0.1683, 0.6368], ["C", 0.1671, 0.6684, 0.6235], ["C", 0.3327, 0.9989, 0.622], ["C", 0.1659, 0.1665, 0.623], ["C", 0.3333, 0.5, 0.6216], ["C", 0.4988, 0.833, 0.6217], ["C", 0.5006, 0.3337, 0.6221], ["C", 0.6671, 0.6669, 0.6239], ["C", 0.8331, 0.0001, 0.6221], ["C", 0.6668, 0.1661, 0.6237], ["C", 0.8341, 0.5, 0.6221], ["C", 0.0007, 0.8331, 0.6216], ["C", 0.0005, 0.3331, 0.6216], ["Si", 0.1668, 0.6673, 0.5787], ["Si", 0.3329, 0.9993, 0.5783], ["Si", 0.1663, 0.1667, 0.5786], ["Si", 0.3331, 0.4997, 0.5781], ["Si", 0.4996, 0.8332, 0.578], ["Si", 0.5001, 0.3335, 0.5783], ["Si", 0.6667, 0.6666, 0.5788], ["Si", 0.8333, 0.0001, 0.5782], ["Si", 0.6666, 0.1664, 0.5788], ["Si", 0.8334, 0.5, 0.5783], ["Si", 0.0004, 0.8332, 0.5781], ["Si", 0.0001, 0.333, 0.5781], ["C", 0.1667, 0.5, 0.5636], ["C", 0.3333, 0.8333, 0.5636], ["C", 0.1667, 1.0, 0.5636], ["C", 0.3333, 0.3333, 0.5636], ["C", 0.5, 0.6667, 0.5636], ["C", 0.5, 0.1667, 0.5636], ["C", 0.6667, 0.5, 0.5636], ["C", 0.8333, 0.8333, 0.5636], ["C", 0.6667, 1.0, 0.5636], ["C", 0.8333, 0.3333, 0.5636], ["C", 0.0, 0.6667, 0.5636], ["C", 0.0, 0.1667, 0.5636], ["Si", 0.1667, 0.5, 0.5196], ["Si", 0.3333, 0.8333, 0.5196], ["Si", 0.1667, 1.0, 0.5196], ["Si", 0.3333, 0.3333, 0.5196], ["Si", 0.5, 0.6667, 0.5196], ["Si", 0.5, 0.1667, 0.5196], ["Si", 0.6667, 0.5, 0.5196], ["Si", 0.8333, 0.8333, 0.5196], ["Si", 0.6667, 1.0, 0.5196], ["Si", 0.8333, 0.3333, 0.5196], ["Si", 0.0, 0.6667, 0.5196], ["Si", 0.0, 0.1667, 0.5196], ["C", 0.1667, 0.6667, 0.505], ["C", 0.3333, 0.0, 0.505], ["C", 0.1667, 0.1667, 0.505], ["C", 0.3333, 0.5, 0.505], ["C", 0.5, 0.8333, 0.505], ["C", 0.5, 0.3333, 0.505], ["C", 0.6667, 0.6667, 0.505], ["C", 0.8333, 0.0, 0.505], ["C", 0.6667, 0.1667, 0.505], ["C", 0.8333, 0.5, 0.505], ["C", 0.0, 0.8333, 0.505], ["C", 0.0, 0.3333, 0.505], ["Si", 0.1667, 0.6667, 0.4611], ["Si", 0.3333, 0.0, 0.4611], ["Si", 0.1667, 0.1667, 0.4611], ["Si", 0.3333, 0.5, 0.4611], ["Si", 0.5, 0.8333, 0.4611], ["Si", 0.5, 0.3333, 0.4611], ["Si", 0.6667, 0.6667, 0.4611], ["Si", 0.8333, 0.0, 0.4611], ["Si", 0.6667, 0.1667, 0.4611], ["Si", 0.8333, 0.5, 0.4611], ["Si", 0.0, 0.8333, 0.4611], ["Si", 0.0, 0.3333, 0.4611], ["C", 1.0, 0.5, 0.4466], ["C", 0.1667, 0.8333, 0.4466], ["C", 0.0, 0.0, 0.4466], ["C", 0.1667, 0.3333, 0.4466], ["C", 0.3333, 0.6667, 0.4466], ["C", 0.3333, 0.1667, 0.4466], ["C", 0.5, 0.5, 0.4466], ["C", 0.6667, 0.8333, 0.4466], ["C", 0.5, 1.0, 0.4466], ["C", 0.6667, 0.3333, 0.4466], ["C", 0.8333, 0.6667, 0.4466], ["C", 0.8333, 0.1667, 0.4466], ["Si", 1.0, 0.5, 0.4026], ["Si", 0.1667, 0.8333, 0.4026], ["Si", 0.0, 0.0, 0.4026], ["Si", 0.1667, 0.3333, 0.4026], ["Si", 0.3333, 0.6667, 0.4026], ["Si", 0.3333, 0.1667, 0.4026], ["Si", 0.5, 0.5, 0.4026], ["Si", 0.6667, 0.8333, 0.4026], ["Si", 0.5, 1.0, 0.4026], ["Si", 0.6667, 0.3333, 0.4026], ["Si", 0.8333, 0.6667, 0.4026], ["Si", 0.8333, 0.1667, 0.4026], ["C", 0.1667, 0.6667, 0.388], ["C", 0.3333, 0.0, 0.388], ["C", 0.1667, 0.1667, 0.388], ["C", 0.3333, 0.5, 0.388], ["C", 0.5, 0.8333, 0.388], ["C", 0.5, 0.3333, 0.388], ["C", 0.6667, 0.6667, 0.388], ["C", 0.8333, 0.0, 0.388], ["C", 0.6667, 0.1667, 0.388], ["C", 0.8333, 0.5, 0.388], ["C", 0.0, 0.8333, 0.388], ["C", 0.0, 0.3333, 0.388], ["H", 0.1667, 0.6667, 0.3631], ["H", 0.3333, 0.0, 0.3631], ["H", 0.1667, 0.1667, 0.3631], ["H", 0.3333, 0.5, 0.3631], ["H", 0.5, 0.8333, 0.3631], ["H", 0.5, 0.3333, 0.3631], ["H", 0.6667, 0.6667, 0.3631], ["H", 0.8333, 0.0, 0.3631], ["H", 0.6667, 0.1667, 0.3631], ["H", 0.8333, 0.5, 0.3631], ["H", 0.0, 0.8333, 0.3631], ["H", 0.0, 0.3333, 0.3631], ["Si", 0.0002, 0.501, 0.001], ["Si", 0.1697, 0.8324, 0.0017], ["Si", 0.9974, 0.0007, 0.0003], ["Si", 0.1646, 0.3351, 0.9997], ["Si", 0.3331, 0.665, 0.0001], ["Si", 0.3264, 0.1614, 0.9976], ["Si", 0.5027, 0.4986, 0.0], ["Si", 0.6624, 0.8301, 0.9991], ["Si", 0.5014, 0.0017, 0.0009], ["Si", 0.6676, 0.3374, 0.9981], ["Si", 0.8365, 0.668, 0.0001], ["Si", 0.8325, 0.1659, 0.9984], ["C", 0.1678, 0.6647, 0.0155], ["C", 0.3342, 0.0017, 0.015], ["C", 0.1651, 0.1681, 0.0137], ["C", 0.3351, 0.4994, 0.0141], ["C", 0.4979, 0.8329, 0.0145], ["C", 0.4968, 0.3292, 0.0129], ["C", 0.6685, 0.666, 0.0143], ["C", 0.83, 0.9986, 0.0137], ["C", 0.6686, 0.1702, 0.0133], ["C", 0.8336, 0.5004, 0.0146], ["C", 0.0015, 0.8354, 0.0145], ["C", 0.998, 0.3327, 0.0142], ["Si", 0.1672, 0.6662, 0.0589], ["Si", 0.3335, 0.0008, 0.0586], ["Si", 0.1669, 0.1672, 0.058], ["Si", 0.3337, 0.4998, 0.0583], ["Si", 0.4992, 0.8329, 0.0584], ["Si", 0.499, 0.3319, 0.0577], ["Si", 0.6672, 0.6666, 0.0582], ["Si", 0.8323, 0.9996, 0.058], ["Si", 0.6674, 0.1679, 0.0578], ["Si", 0.8331, 0.4997, 0.0584], ["Si", 1.0, 0.8337, 0.0585], ["Si", 0.9992, 0.3329, 0.0583], ["C", 0.1667, 0.5, 0.073], ["C", 0.3333, 0.8333, 0.073], ["C", 0.1667, 1.0, 0.073], ["C", 0.3333, 0.3333, 0.073], ["C", 0.5, 0.6667, 0.073], ["C", 0.5, 0.1667, 0.073], ["C", 0.6667, 0.5, 0.073], ["C", 0.8333, 0.8333, 0.073], ["C", 0.6667, 1.0, 0.073], ["C", 0.8333, 0.3333, 0.073], ["C", 0.0, 0.6667, 0.073], ["C", 0.0, 0.1667, 0.073], ["Si", 0.1667, 0.5, 0.117], ["Si", 0.3333, 0.8333, 0.117], ["Si", 0.1667, 1.0, 0.117], ["Si", 0.3333, 0.3333, 0.117], ["Si", 0.5, 0.6667, 0.117], ["Si", 0.5, 0.1667, 0.117], ["Si", 0.6667, 0.5, 0.117], ["Si", 0.8333, 0.8333, 0.117], ["Si", 0.6667, 1.0, 0.117], ["Si", 0.8333, 0.3333, 0.117], ["Si", 0.0, 0.6667, 0.117], ["Si", 0.0, 0.1667, 0.117], ["C", 0.1667, 0.6667, 0.1316], ["C", 0.3333, 0.0, 0.1316], ["C", 0.1667, 0.1667, 0.1316], ["C", 0.3333, 0.5, 0.1316], ["C", 0.5, 0.8333, 0.1316], ["C", 0.5, 0.3333, 0.1316], ["C", 0.6667, 0.6667, 0.1316], ["C", 0.8333, 0.0, 0.1316], ["C", 0.6667, 0.1667, 0.1316], ["C", 0.8333, 0.5, 0.1316], ["C", 0.0, 0.8333, 0.1316], ["C", 0.0, 0.3333, 0.1316], ["Si", 0.1667, 0.6667, 0.1755], ["Si", 0.3333, 0.0, 0.1755], ["Si", 0.1667, 0.1667, 0.1755], ["Si", 0.3333, 0.5, 0.1755], ["Si", 0.5, 0.8333, 0.1755], ["Si", 0.5, 0.3333, 0.1755], ["Si", 0.6667, 0.6667, 0.1755], ["Si", 0.8333, 0.0, 0.1755], ["Si", 0.6667, 0.1667, 0.1755], ["Si", 0.8333, 0.5, 0.1755], ["Si", 0.0, 0.8333, 0.1755], ["Si", 0.0, 0.3333, 0.1755], ["C", 1.0, 0.5, 0.19], ["C", 0.1667, 0.8333, 0.19], ["C", 0.0, 0.0, 0.19], ["C", 0.1667, 0.3333, 0.19], ["C", 0.3333, 0.6667, 0.19], ["C", 0.3333, 0.1667, 0.19], ["C", 0.5, 0.5, 0.19], ["C", 0.6667, 0.8333, 0.19], ["C", 0.5, 1.0, 0.19], ["C", 0.6667, 0.3333, 0.19], ["C", 0.8333, 0.6667, 0.19], ["C", 0.8333, 0.1667, 0.19], ["Si", 1.0, 0.5, 0.234], ["Si", 0.1667, 0.8333, 0.234], ["Si", 0.0, 0.0, 0.234], ["Si", 0.1667, 0.3333, 0.234], ["Si", 0.3333, 0.6667, 0.234], ["Si", 0.3333, 0.1667, 0.234], ["Si", 0.5, 0.5, 0.234], ["Si", 0.6667, 0.8333, 0.234], ["Si", 0.5, 1.0, 0.234], ["Si", 0.6667, 0.3333, 0.234], ["Si", 0.8333, 0.6667, 0.234], ["Si", 0.8333, 0.1667, 0.234], ["C", 0.1667, 0.6667, 0.2486], ["C", 0.3333, 0.0, 0.2486], ["C", 0.1667, 0.1667, 0.2486], ["C", 0.3333, 0.5, 0.2486], ["C", 0.5, 0.8333, 0.2486], ["C", 0.5, 0.3333, 0.2486], ["C", 0.6667, 0.6667, 0.2486], ["C", 0.8333, 0.0, 0.2486], ["C", 0.6667, 0.1667, 0.2486], ["C", 0.8333, 0.5, 0.2486], ["C", 0.0, 0.8333, 0.2486], ["C", 0.0, 0.3333, 0.2486], ["H", 0.1667, 0.6667, 0.2735], ["H", 0.3333, 0.0, 0.2735], ["H", 0.1667, 0.1667, 0.2735], ["H", 0.3333, 0.5, 0.2735], ["H", 0.5, 0.8333, 0.2735], ["H", 0.5, 0.3333, 0.2735], ["H", 0.6667, 0.6667, 0.2735], ["H", 0.8333, 0.0, 0.2735], ["H", 0.6667, 0.1667, 0.2735], ["H", 0.8333, 0.5, 0.2735], ["H", 0.0, 0.8333, 0.2735], ["H", 0.0, 0.3333, 0.2735], ["O", 0.1782, 0.8802, 0.8018], ["Ti", 0.9834, 0.5201, 0.8793], ["Ti", 0.9726, 0.214, 0.8024], ["O", 0.6733, 0.3627, 0.9603], ["Ti", 0.4555, 0.4943, 0.8261], ["O", 0.659, 0.8536, 0.6748], ["O", 0.7184, 0.3927, 0.7693], ["O", 0.0486, 0.0649, 0.7924], ["N", 0.313, 0.3344, 0.737], ["Ti", 0.678, 0.4846, 0.9283], ["N", 0.3483, 0.8357, 0.8364], ["O", 0.0157, 0.5186, 0.9625], ["O", 0.855, 0.3548, 0.7259], ["O", 0.0664, 0.6987, 0.8552], ["Ti", 0.5103, 0.6536, 0.9394], ["Ti", 0.164, 0.4956, 0.9361], ["O", 0.1516, 0.2035, 0.9008], ["Ti", 0.3371, 0.4588, 0.7022], ["O", 0.6422, 0.6466, 0.9098], ["O", 0.4707, 0.5232, 0.7803], ["N", 0.1685, 0.3518, 0.6774], ["Hf", 0.7456, 0.3759, 0.816], ["O", 0.1637, 0.0093, 0.7295], ["Ti", 0.6224, 0.9828, 0.7692], ["O", 0.576, 0.4204, 0.8168], ["O", 0.857, 0.1712, 0.6756], ["O", 0.8362, 0.1669, 0.9603], ["O", 0.0372, 0.2069, 0.841], ["O", 0.1384, 0.4713, 0.7323], ["Hf", 0.6549, 0.7006, 0.7506], ["O", 0.8502, 0.993, 0.9036], ["Ti", 0.1698, 0.3532, 0.8775], ["O", 0.9814, 0.9764, 0.6744], ["O", 0.6326, 0.5164, 0.7329], ["O", 0.5607, 0.8102, 0.7877], ["O", 0.7023, 0.152, 0.9], ["Hf", 0.2088, 0.9058, 0.8711], ["O", 0.2915, 0.5008, 0.9053], ["O", 0.3268, 0.6425, 0.9608], ["O", 0.1212, 0.498, 0.8534], ["O", 0.3389, 0.0983, 0.8472], ["Ti", 0.1794, 0.6525, 0.8236], ["Hf", 0.3489, 0.0384, 0.7069], ["N", 0.2976, 0.1307, 0.9568], ["Ti", 0.3455, 0.986, 0.9415], ["O", 0.48, 0.4882, 0.675], ["Ti", 0.8488, 0.1519, 0.9181], ["Ti", 0.1284, 0.0702, 0.9317], ["O", 0.9201, 0.3529, 0.798], ["O", 0.79, 0.7496, 0.7846], ["O", 0.9848, 0.6713, 0.7327], ["O", 0.5721, 0.3491, 0.9002], ["Ti", 0.0219, 0.6901, 0.9394], ["O", 0.4798, 0.9798, 0.6754], ["Ti", 0.2808, 0.5138, 0.768], ["Hf", 0.9669, 0.5106, 0.76], ["N", 0.3887, 0.0008, 0.8995], ["Ti", 0.3664, 0.0124, 0.8092], ["O", 0.8594, 0.6726, 0.6748], ["Hf", 0.4961, 0.3453, 0.7663], ["Hf", 0.8426, 0.9984, 0.7023], ["O", 0.0754, 0.9719, 0.8476], ["Ti", 0.4985, 0.7883, 0.8299], ["Ti", 0.9867, 0.7934, 0.7038], ["O", 0.5393, 0.647, 0.8517], ["O", 0.0063, 0.35, 0.9041], ["O", 0.49, 0.0353, 0.7782], ["O", 0.1596, 0.8498, 0.6768], ["N", 0.5118, 0.2178, 0.7292], ["O", 0.598, 0.1768, 0.8309], ["O", 0.3708, 0.8678, 0.7262], ["N", 0.1782, 0.823, 0.9623], ["O", 0.8527, 0.6654, 0.9618], ["Ti", 0.1812, 0.1406, 0.8271], ["O", 0.1569, 0.3498, 0.9615], ["O", 0.4998, 0.0065, 0.9629], ["O", 0.8603, 0.5559, 0.9096], ["O", 0.3373, 0.1581, 0.6736], ["O", 0.4362, 0.6401, 0.7302], ["O", 0.1564, 0.3316, 0.7834], ["O", 0.5132, 0.5028, 0.9612], ["O", 0.1735, 0.6116, 0.7798], ["Ti", 0.1501, 0.1565, 0.7504], ["N", 0.6299, 0.8028, 0.9603], ["O", 0.1303, 0.6374, 0.9119], ["O", 0.3358, 0.5911, 0.8145], ["O", 0.9386, 0.6002, 0.8027], ["O", 0.9948, 0.156, 0.7302], ["O", 0.0005, 0.4856, 0.6742], ["O", 0.6535, 0.9185, 0.7307], ["O", 0.9962, 0.0098, 0.9621], ["O", 0.8316, 0.7454, 0.85], ["O", 0.7921, 0.0774, 0.7873], ["Hf", 0.5566, 0.1789, 0.8773], ["O", 0.3477, 0.6665, 0.6748], ["Ti", 0.0137, 0.3591, 0.7004], ["Ti", 0.6826, 0.3703, 0.7168], ["Ti", 0.4676, 0.813, 0.7029], ["O", 0.8391, 0.8246, 0.7235], ["O", 0.3265, 0.1784, 0.7912], ["O", 0.3033, 0.3421, 0.8469], ["O", 0.6484, 0.9107, 0.8535], ["Hf", 0.7343, 0.8081, 0.8775], ["Hf", 0.9527, 0.7947, 0.8125], ["O", 0.0982, 0.8993, 0.9114], ["O", 0.6736, 0.3459, 0.6748], ["O", 0.8156, 0.4023, 0.8601]]}, "definitions": "The barrier for holes is the channel's valence edge less the insulator's, and that for electrons is the insulator's conduction edge less the channel's. By our own rule, the glass's valence edge passes over one filled level for every 20 anions, which in oxides usually puts it 0.2 to 0.7 eV under the highest, and with nitrogen can put it further. Its conduction edge passes over up to as many empty levels that are spread over fewer than ten atoms.", "run_times": ["r²SCAN and HSE06 on the channel's crystal (8 atoms): 8 s on 16 vCPUs (Intel Xeon).", "melt, quench and vibrations of the glass with PET-MAD, 6 runs (105 atoms): 2,094 to 2,647 s each on 4 vCPUs (AMD EPYC).", "r²SCAN relaxation of the glass in the DFT code, 6 runs (105 atoms): 173 to 1,359 s each on 16 vCPUs (AMD EPYC, Intel Xeon).", "levels of the glass in the DFT code, once with HSE06 and twice with dielectric-dependent PBE0, 6 runs (105 atoms): 289 to 811 s each on 16 vCPUs (AMD EPYC, Intel Xeon).", "melt and quench of the insulator on the channel with PET-MAD, 10 runs (275 atoms): 586 to 1,307 s each on 16 vCPUs (AMD EPYC, Intel Xeon).", "r²SCAN relaxation of the stack in the DFT code, 10 runs (371 atoms): 174 to 463 s each on 16 vCPUs (AMD EPYC, Intel Xeon)."]}